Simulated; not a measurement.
{"formula": "WMoCr14", "space_group": "P4/mmm", "property": "Bader charges", "method": {"name": "r²SCAN, with Bader's analysis of the density", "program": "our DFT code", "known_error": "In our tests on over 100 crystals, our DFT code's and VASP's mean charges of an element differed by 0.01 e in the median, and by about 0.3 e at most, in perchlorates, where our DFT code's match a calculation with all the electrons."}, "notes": ["Sites are numbered by element in the order of the structure's list, and are given only where an element's atoms differ by 0.05 e or more.", "A Bader charge is not an oxidation state: in a salt it's usually smaller, and in an alloy it also counts how the atoms share the space.", "Our own script averages the atoms' charges, and gives any maximum of the density on a bond between two like atoms of a non-metal or metalloid to those atoms.", "Electrons between the atoms, as in an electride, count as an atom's unless the density has a maximum there.", "The values leave out spin–orbit coupling.", "The remaining notes are on the crystal's structure and ground state.", "r²SCAN puts the magnetic metals Cr, Fe and Co too low in energy beside many of their compounds, so one that has been made can seem unstable, most of all where that element is among its competing phases.", "The magnetic orders were compared without spin–orbit coupling, which is strong on W, and can change which is lowest.", "r²SCAN can give a metal moments that are too large, or that the real one lacks, and can choose the wrong order.", "r²SCAN's large moments on Cr made several metals' volumes over 5% too large in our tests."], "structure": {"cell": {"a": 5.96, "c": 5.958}, "sites": [["W", "1a", 0, 0, 0], ["Mo", "1c", 0.5, 0.5, 0], ["Cr", "1b", 0, 0, 0.5], ["Cr", "1d", 0.5, 0.5, 0.5], ["Cr", "2e", 0, 0.5, 0.5], ["Cr", "2f", 0, 0.5, 0], ["Cr", "8r", 0.2501, 0.2501, 0.2514]], "relaxed_in": "r²SCAN", "starting_structure": "a calculated one from the Alexandria database"}, "values": {"mean_charges_e": {"W": -0.78, "Mo": -0.49, "Cr": 0.09}, "charges_of_unlike_sites_e": {"Cr1": 0.12, "Cr2": 0.07, "Cr3": 0.02, "Cr4": 0.19, "Cr5": 0.08}, "mean_basin_volumes_Å3": {"W": 18.7, "Mo": 17.1, "Cr": 12.6}}, "ground_state": {"method": "r²SCAN", "program": "our DFT code", "energy_above_hull_meV_per_atom": 69, "magnetic_order": "ferrimagnetic"}, "run_times": {"this_property": ["Our DFT code, r²SCAN single point with Bader charges (16 atoms, 1,008 k-points, spin-polarised): 1.8 min on 16 vCPUs (Intel Xeon)."]}}